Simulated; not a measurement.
{"title": "AsH₃(g) + Cl* → AsH₂* + HCl(g), at a surface Si atom on Cl-covered Si(001)-2×1", "sort": "exchange with a surface group", "process": "epitaxy on Si from the vapour, or its doping, pretreatment or contamination", "equation": "AsH₃(g) + Cl* → AsH₂* + HCl(g)", "surface": "Cl-covered Si(001)-2×1: rows of dimers, eight to a cell. Each dangling bond bears Cl. The site is a surface Si atom. In the equation, * marks a group on the surface.", "molecules": ["arsine"], "series": [{"series": "exchange with a surface group, as the reaction changes (crystal: Si; face: (001)-2×1; cover of the other sites: Cl; at a surface Si atom)", "what_changes": "the reaction", "here": "AsH₃(g) + Cl* → AsH₂* + HCl(g)"}, {"series": "exchange with a surface group, as the crystal changes (reaction: AsH₃(g) + Cl* → AsH₂* + HCl(g); face: (001)-2×1; cover of the other sites: Cl)", "what_changes": "the crystal", "here": "Si, at a surface Si atom"}, {"series": "exchange with a surface group, as the face changes (reaction: AsH₃(g) + Cl* → AsH₂* + HCl(g); crystal: Si; cover of the other sites: Cl; at a surface Si atom)", "what_changes": "the face", "here": "(001)-2×1"}, {"series": "exchange with a surface group, as the site's atoms change (reaction: AsH₃(g) + Cl* → AsH₂* + HCl(g); crystal: Si; face: (001)-2×1; cover of the other sites: Cl)", "what_changes": "the site's atoms", "here": "at a surface Si atom"}], "method": {"slab": "The slab has 7 atomic layers, and was built at the bulk's r²SCAN+rVV10 lattice constants. Its lowest two layers are held, as is the underside's ending of H. The top's reconstruction and cover were chosen, and weren't tested against others. For this record DFT relaxed all but the 64 held atoms of the slab's 160 (Si₁₁₂H₃₂Cl₁₆), in a periodic cell of 15.37 by 15.37 Å at 90° (2.36 nm²) that is 27.5 Å high. Any DFT that went into making the slab beforehand, as for its lattice constants, was done in our DFT code, another plane-wave PAW code.", "dft": "Plane-wave PAW DFT in VASP 6.6.1, with a cutoff of 500 eV, the single k-point (0.25, 0.25), Gaussian smearing of 0.02 eV and a dipole correction. Each gas is one molecule in a box, at the same cutoff. The PAW datasets are VASP's As_d, Cl_h, H_GW and Si, whose projectors are applied in real space on slabs. Structures were converged on r²SCAN+rVV10's own forces, to 0.03 eV/Å unless a doubt says otherwise, by our optimiser, in which a learned potential only chooses the next point. Each energy is then a single point from a fresh start, with its total moment held at a whole number. Where a closed shell on a slab had orbitals that polarise easily, or a narrow gap, a start with opposed moments was tried too, and a triplet if that won, if the gap was narrow or, in r²SCAN+rVV10, if one atom had filled and empty levels close together. A molecule with a small gap was tried at other total moments. Other methods began from r²SCAN+rVV10's moments, and on a slab kept an open shell's total. The lowest state is given, and that search can miss a lower one. The values in HSE06-D3(BJ), rev-vdW-DF2 and RPBE are such single points on r²SCAN+rVV10's structures, and not those methods' own minima or saddles. RPBE has no dispersion term, so can put a state that dispersion binds, as it does a large adsorbed molecule, far too high. Short launches in RPBE start each run, seed its spins, and print the charges of r²SCAN+rVV10's orbitals, which they then hold still. Their energies and forces, of which VASP can warn, aren't used.", "search": "Paths were searched with the potential PET-MAD (PET-MAD-S 1.6, learned from r²SCAN without spin), with D3(BJ) added. From 1 choice of reacting atoms it relaxed 110 poses with the bonds half made, tried to climb from 16 of them to saddles, and drove the bonds from 10 other starts, and found 23 paths, repeats included. 3 of the lowest paths were then tried in DFT. The record gives one that runs downhill from the gas if there is one, and otherwise the lowest, preferring those without side reactions. Each saddle has a negative curvature in DFT, and was followed down on both sides. A lower path, or another reaction altogether, may exist. Any barrier between the gas and the path's start wasn't searched for in DFT.", "clusters": "A value “on a cluster” is the slab's in HSE06-D3(BJ), plus the named method's less HSE06-D3(BJ)'s on H12AsClSi4, which is cut from each structure around the reacting atoms, with H on its 9 cut bonds. A gas is its own cluster. Those runs are PySCF's, all-electron and scalar-relativistic (X2C), with density fitting and no counterpoise correction. The functionals are in x2c-TZVPPall with added diffuse functions, and the VV10 and rVV10 terms are evaluated on densities that were converged without them. CCSD(T) is on restricted Hartree–Fock orbitals in x2c-TZVPPall, with a frozen core, and without the empty natural orbitals that MP2 and HSE06 hardly fill. MP2 adds those orbitals and the step to x2c-QZVPPall with diffuse functions, without extrapolating. Whatever the cluster leaves out, such as most of a molecule's binding by dispersion, stays the hybrid's. As a test of the cut, the change from r²SCAN+rVV10 to HSE06-D3(BJ) in the barrier differs by 0.10 eV between cluster and slab, or 9% of that value. In six other cases, ωB97M-V's values on a cluster lay a mean 0.07 eV (6%) from its values on the whole slab in our DFT code, mostly binding more, and 0.19 eV (25%) for one adsorption.", "zero_point_terms": "They are harmonic, from the vibrations of 9 atoms at and around the reacting bonds, with all the others held. Each is for r²SCAN+rVV10's own states, and needn't suit a method whose value is between others. DFT's are from central differences of 0.03 Å, which soften the turning of an X–H, so that a free H₂'s or HF's reads up to about 200i cm⁻¹. "}, "known_errors": ["This sort of step hasn't been checked against measurements. Where 17 of our saddles' energies from the gas were set against experiments, mostly for small molecules on silicon and metals, r²SCAN+rVV10 was off by 0.38 eV on average (70% of their mean size), and too low in 16. On the same structures the error was 0.30 eV (55%) in rev-vdW-DF2, 0.28 eV (51%) in RPBE. These checks, and any counts of repeated searches, are from calculations in our DFT code, another code. On our DFT code's structures for 81 cases, VASP's barriers and energies differed from that code's by a mean 0.016 eV in r²SCAN+rVV10 (1.4% of their mean size), by 0.009 eV or less in HSE06-D3(BJ) and RPBE (under 1%), and by 0.031 eV in rev-vdW-DF2 (3%). In the 38 quickest of 64 cases that were repeated whole, r²SCAN+rVV10's values differed by a median 0.013 eV (1%). But three of those searches ended with another path or site, and had values up to fourfold, or 1.5 eV, apart.", "In 94 random steps of this kind, a second search with two to four times the tries found a path more than 0.1 eV lower, or one with no barrier, in 6, where barriers averaged 1.0 eV. Six slower ones hadn't ended, and neither search can find a mechanism that wasn't among its routes.", "In our DFT code, a finer k-mesh moved barriers and reaction energies by under 0.01 eV on average (under 1%), and by 0.17 eV at most.", "Energies are electronic ones, extrapolated to no smearing, with no zero-point, thermal or entropy terms and no spin–orbit coupling. They hold for this slab and coverage, and the slab's size wasn't varied for this case."], "doubts": ["Some of these results are doubtful; see the notes after them."], "reacting_bonds": {"site_and_mechanism": "the two bonds swap partners", "bonds_to_form": ["As161–Si11", "H162–Cl159"], "bonds_to_break": ["As161–H162", "Si11–Cl159"]}, "outcome": "Two saddles were found on the path.", "values": [{"quantity": "barrier", "definition": "The energy of saddle 2 less that of the path's start. It's the path's largest rise from a minimum to a later saddle.", "eV": {"r²SCAN+rVV10": 1.15, "CCSD(T) on a cluster": 1.3, "HSE06-D3(BJ)": 1.02, "rev-vdW-DF2": 1.07, "RPBE": 1.87, "ωB97M-V on a cluster": 1.28}, "agreement": "The slab's 3 methods with dispersion span 0.13 eV, or 11% of r²SCAN+rVV10's value.", "zero_point_term_to_add_eV": {"r²SCAN+rVV10": -0.03}}, {"quantity": "saddle's energy from the gas", "definition": "The energy of saddle 2 less that of the reactants apart. It's negative where the saddle lies below the gas's level.", "eV": {"r²SCAN+rVV10": 1.01, "CCSD(T) on a cluster": 1.13, "HSE06-D3(BJ)": 0.83, "rev-vdW-DF2": 0.94, "RPBE": 1.96, "ωB97M-V on a cluster": 1.11}, "agreement": "The slab's 3 methods with dispersion agree on the sign, and span 0.18 eV, or 18% of r²SCAN+rVV10's value. RPBE, without dispersion, has the same sign as r²SCAN+rVV10.", "zero_point_term_to_add_eV": {"r²SCAN+rVV10": -0.01}}, {"quantity": "reverse barrier", "definition": "The energy of saddle 2 less that of the path's end. It's the largest such rise on the way back from the path's end.", "eV": {"r²SCAN+rVV10": 0.53, "CCSD(T) on a cluster": 0.7, "HSE06-D3(BJ)": 0.48, "rev-vdW-DF2": 0.48, "RPBE": 0.54, "ωB97M-V on a cluster": 0.67}, "agreement": "The slab's 3 methods with dispersion span 0.05 eV, or 9% of r²SCAN+rVV10's value.", "zero_point_term_to_add_eV": {"r²SCAN+rVV10": -0.06}}, {"quantity": "largest rise", "definition": "Each method's own largest rise from one state to a later one, between the reactants and the products, among the states that it calculated. In r²SCAN+rVV10 it's from the path's start to saddle 2.", "eV": {"r²SCAN+rVV10": 1.15, "CCSD(T) on a cluster": 1.3, "HSE06-D3(BJ)": 1.02, "rev-vdW-DF2": 1.07, "RPBE": 1.96, "ωB97M-V on a cluster": 1.28}, "agreement": "The slab's 3 methods with dispersion span 0.13 eV, or 11% of r²SCAN+rVV10's value.", "zero_point_term_to_add_eV": {"r²SCAN+rVV10": -0.03}}, {"quantity": "adsorption energy", "definition": "The energy of the path's start less that of the reactants apart. It's negative where the gas binds, before it reacts. Only places near the reacting sites were searched.", "eV": {"r²SCAN+rVV10": -0.14, "CCSD(T) on a cluster": -0.17, "HSE06-D3(BJ)": -0.19, "rev-vdW-DF2": -0.13, "RPBE": 0.09, "ωB97M-V on a cluster": -0.17}, "agreement": "The slab's 3 methods with dispersion agree on the sign, and span 0.06 eV, or 43% of r²SCAN+rVV10's value. RPBE, without dispersion, has the opposite sign to r²SCAN+rVV10.", "zero_point_term_to_add_eV": {"r²SCAN+rVV10": 0.02}}, {"quantity": "reaction energy", "definition": "The energy of the products apart less that of the reactants apart. It's negative where the step releases energy. The surface after was relaxed from this path's end, and may not be in its lowest form.", "eV": {"r²SCAN+rVV10": 0.31, "CCSD(T) on a cluster": 0.23, "HSE06-D3(BJ)": 0.17, "rev-vdW-DF2": 0.3, "RPBE": 0.44, "ωB97M-V on a cluster": 0.27}, "agreement": "The slab's 3 methods with dispersion agree on the sign, and span 0.14 eV, or 45% of r²SCAN+rVV10's value. RPBE, without dispersion, has the same sign as r²SCAN+rVV10.", "zero_point_term_to_add_eV": {"r²SCAN+rVV10": -0.01}}, {"quantity": "reaction energy before anything leaves", "definition": "The energy of the path's end less that of the reactants apart.", "eV": {"r²SCAN+rVV10": 0.48, "CCSD(T) on a cluster": 0.43, "HSE06-D3(BJ)": 0.34, "rev-vdW-DF2": 0.47, "RPBE": 1.42, "ωB97M-V on a cluster": 0.44}, "agreement": "The slab's 3 methods with dispersion agree on the sign, and span 0.14 eV, or 29% of r²SCAN+rVV10's value. RPBE, without dispersion, has the same sign as r²SCAN+rVV10.", "zero_point_term_to_add_eV": {"r²SCAN+rVV10": 0.05}}, {"quantity": "desorption energy of what leaves", "definition": "The energy of the products apart less that of the path's end. It includes the surface's relaxation afterwards, and no barrier to it was searched for.", "eV": {"r²SCAN+rVV10": -0.17, "CCSD(T) on a cluster": -0.2, "HSE06-D3(BJ)": -0.18, "rev-vdW-DF2": -0.17, "RPBE": -0.98, "ωB97M-V on a cluster": -0.17}, "agreement": "The slab's 3 methods with dispersion agree on the sign, and span 0.01 eV, or 6% of r²SCAN+rVV10's value. RPBE, without dispersion, has the same sign as r²SCAN+rVV10.", "zero_point_term_to_add_eV": {"r²SCAN+rVV10": -0.06}}], "rate_constants": {"about": "log₁₀ of rates in s⁻¹ over one saddle at one site, by harmonic transition-state theory. Each takes its method's energies, and r²SCAN+rVV10's quantum vibrations of the atoms that the zero-point terms cover, with those under 50 cm⁻¹ raised to that. The spread is that of the methods with dispersion. It isn't the whole error, since tunnelling, other paths, anharmonic motion and the other atoms' entropy are left out. None is given where a barrier is too low for the theory, or from a molecule that the method binds by under 3kT. They haven't been checked against measurements, and aren't rates of growth or etching.", "tables": [{"of": "From the gas over saddle 2. It's for a free site and an ideal gas at 1 Torr, and holds while adsorbed molecules mostly desorb again. None is given where they would mostly fill the site.", "rates": [{"celsius": 400, "log10_per_second": {"r²SCAN+rVV10": -5.2, "CCSD(T) on a cluster": -6.2, "HSE06-D3(BJ)": -3.9, "rev-vdW-DF2": -4.7, "RPBE": -12.3, "ωB97M-V on a cluster": -6.0}, "spread_in_decades": 2.3}, {"celsius": 600, "log10_per_second": {"r²SCAN+rVV10": -3.3, "CCSD(T) on a cluster": -4.1, "HSE06-D3(BJ)": -2.3, "rev-vdW-DF2": -3.0, "RPBE": -8.8, "ωB97M-V on a cluster": -3.9}, "spread_in_decades": 1.8}, {"celsius": 800, "log10_per_second": {"r²SCAN+rVV10": -2.1, "CCSD(T) on a cluster": -2.7, "HSE06-D3(BJ)": -1.3, "rev-vdW-DF2": -1.8, "RPBE": -6.6, "ωB97M-V on a cluster": -2.6}, "spread_in_decades": 1.4}, {"celsius": 1000, "log10_per_second": {"r²SCAN+rVV10": -1.2, "CCSD(T) on a cluster": -1.7, "HSE06-D3(BJ)": -0.5, "rev-vdW-DF2": -1.0, "RPBE": -5.0, "ωB97M-V on a cluster": -1.6}, "spread_in_decades": 1.2}]}]}, "notes": ["HSE06-D3(BJ)'s exact exchange is on VASP's coarser grid (PRECFOCK = Fast). "], "states": {"about": "All of these are r²SCAN+rVV10's, unless a key names another method. An atom's number is its place in the cell, and a bonded neighbour is any atom within about 1.3 times the sum of the covalent radii, which at a saddle can be a mere contact. Energies count from the surface before the step, with any arriving gas far away. An imaginary wavenumber is from DFT's curvature along a direction that the optimiser's model gave, so its size is roughly a lower limit. Stiff vibrations are the harmonic ones above 1300 cm⁻¹, of the atoms around the reacting bonds alone. A slab's gap and edges are those of the whole thin slab at its k-points, surface states and underside included, so they aren't the material's own. Those points omit Γ, so they can overstate even the slab's gap, and serve only to compare states. Where a molecule has no bound empty level, its LUMO is a state of its box. The dipole is the whole cell's, and is positive where its positive end is on top. Bader's charges are left out where their basins were doubtful, and on a slab with covalent bonds between like atoms, where their signs can mislead. Hirshfeld's are on another scale, and are usually several times smaller. ", "in_order": [{"state": "the surface before the step", "is": "a minimum", "lengths_Å": {"Si11–Cl159": 2.06}, "bonded_neighbours_Å": {"Si11": "Cl159 2.06, Si23 2.35, Si27 2.35, Si12 2.42", "Cl159": "Si11 2.06"}, "hirshfeld_charges_e": {"Si11": 0.1, "Cl159": -0.09}, "gap_eV": {"r²SCAN+rVV10": 1.84, "HSE06-D3(BJ)": 2.29}, "band_edges_from_the_vacuum_eV": {"r²SCAN+rVV10": {"highest_filled": -6.37, "lowest_empty": -4.53}, "HSE06-D3(BJ)": {"highest_filled": -6.68, "lowest_empty": -4.4}}, "dipole_e_Å": -1.16}, {"state": "the arriving gas", "is": "a molecule of AsH₃", "lengths_Å": {"As161–H162": 1.52}, "stiff_vibrations_per_cm": [2180, 2200, 2201], "bonded_neighbours_Å": {"As161": "H164 1.52, H163 1.52, H162 1.52", "H162": "As161 1.52"}, "hirshfeld_charges_e": {"As161": 0.09, "H162": -0.03}, "homo_lumo_gap_eV": {"r²SCAN+rVV10": 6.74, "HSE06-D3(BJ)": 6.83}}, {"state": "the path's start", "is": "a minimum", "energy_eV": -0.14, "lengths_Å": {"As161–Si11": 5.13, "H162–Cl159": 3.49, "As161–H162": 1.52, "Si11–Cl159": 2.06}, "stiff_vibrations_per_cm": [2173, 2191, 2198], "bonded_neighbours_Å": {"Si11": "Cl159 2.06, Si27 2.35, Si23 2.35, Si12 2.42", "Cl159": "Si11 2.06", "As161": "H164 1.52, H162 1.52, H163 1.52", "H162": "As161 1.52"}, "hirshfeld_charges_e": {"Si11": 0.1, "Cl159": -0.07, "As161": 0.06, "H162": -0.04}, "gap_eV": {"r²SCAN+rVV10": 1.84, "HSE06-D3(BJ)": 2.28}, "dipole_e_Å": -1.15}, {"state": "saddle 1", "is": "a saddle", "energy_eV": 0.79, "lengths_Å": {"As161–Si11": 2.43, "H162–Cl159": 2.85, "As161–H162": 1.49, "Si11–Cl159": 2.71}, "angles_deg": {"H162–As161–Si11": 115, "Cl159–Si11–As161": 70, "As161–H162–Cl159": 79, "Si11–Cl159–H162": 74}, "stiff_vibrations_per_cm": [2239, 2294, 2330], "bonded_neighbours_Å": {"Si11": "Si23 2.34, Si27 2.35, Si12 2.43, As161 2.43, Cl159 2.71", "Cl159": "Si11 2.71", "As161": "H162 1.49, H164 1.49, H163 1.50, Si11 2.43", "H162": "As161 1.49"}, "hirshfeld_charges_e": {"Si11": 0.06, "Cl159": -0.21, "As161": 0.25, "H162": 0.02}, "gap_eV": {"r²SCAN+rVV10": 1.81, "HSE06-D3(BJ)": 2.26}, "dipole_e_Å": -0.67}, {"state": "intermediate 1", "is": "a minimum", "energy_eV": 0.66, "lengths_Å": {"As161–Si11": 2.4, "H162–Cl159": 2.96, "As161–H162": 1.49, "Si11–Cl159": 3.25}, "other_bonds_since_the_reactants": "Si23–Cl159 formed"}, {"state": "saddle 2", "is": "a saddle", "energy_eV": 1.01, "lengths_Å": {"As161–Si11": 2.38, "H162–Cl159": 1.83, "As161–H162": 1.58, "Si11–Cl159": 3.66}, "angles_deg": {"H162–As161–Si11": 100, "Cl159–Si11–As161": 60, "As161–H162–Cl159": 143, "Si11–Cl159–H162": 57}, "imaginary_wavenumber_per_cm": 283, "stiff_vibrations_per_cm": [1583, 2260, 2290], "bonded_neighbours_Å": {"Si11": "Si27 2.35, Si23 2.36, Si12 2.40, As161 2.38", "Cl159": "none", "As161": "H163 1.50, H164 1.50, H162 1.58, Si11 2.38", "H162": "As161 1.58"}, "hirshfeld_charges_e": {"Si11": 0.04, "Cl159": -0.17, "As161": 0.23, "H162": 0.01}, "gap_eV": {"r²SCAN+rVV10": 1.81, "HSE06-D3(BJ)": 2.25}, "dipole_e_Å": -0.72}, {"state": "the path's end", "is": "a minimum", "energy_eV": 0.48, "lengths_Å": {"As161–Si11": 2.38, "H162–Cl159": 1.3, "As161–H162": 3.32, "Si11–Cl159": 3.71}, "stiff_vibrations_per_cm": [2147, 2168, 2557], "bonded_neighbours_Å": {"Si11": "Si27 2.37, Si23 2.37, Si12 2.41, As161 2.38", "Cl159": "H162 1.30", "As161": "H164 1.52, H163 1.53, Si11 2.38", "H162": "Cl159 1.30"}, "hirshfeld_charges_e": {"Si11": 0.03, "Cl159": -0.05, "As161": 0.04, "H162": 0.05}, "gap_eV": {"r²SCAN+rVV10": 1.84, "HSE06-D3(BJ)": 2.29}, "dipole_e_Å": -1.0}, {"state": "the surface after the step", "is": "a minimum", "lengths_Å": {"As161–Si11": 2.38}, "stiff_vibrations_per_cm": [2169, 2183], "bonded_neighbours_Å": {"Si11": "Si23 2.36, Si27 2.36, Si12 2.41, As161 2.38", "As161": "H164 1.52, H163 1.52, Si11 2.38"}, "hirshfeld_charges_e": {"Si11": 0.03, "As161": 0.06}, "gap_eV": {"r²SCAN+rVV10": 1.84, "HSE06-D3(BJ)": 2.29}, "band_edges_from_the_vacuum_eV": {"r²SCAN+rVV10": {"highest_filled": -6.26, "lowest_empty": -4.42}, "HSE06-D3(BJ)": {"highest_filled": -6.59, "lowest_empty": -4.3}}, "dipole_e_Å": -1.03}, {"state": "the leaving gas", "is": "a molecule of HCl", "lengths_Å": {"H162–Cl159": 1.28}, "stiff_vibrations_per_cm": [2970], "bonded_neighbours_Å": {"Cl159": "H162 1.28", "H162": "Cl159 1.28"}, "hirshfeld_charges_e": {"Cl159": -0.11, "H162": 0.11}, "homo_lumo_gap_eV": {"r²SCAN+rVV10": 7.8, "HSE06-D3(BJ)": 8.31}}]}, "structures": {"about": "Positions in Å of the reacting groups and the atoms that hold them, with the vacuum along +z. The slab is periodic in its plane, so two bonded atoms may be printed a cell apart. The minima and saddles are r²SCAN+rVV10's.", "the path's start": "Si11 8.40 7.69 14.97; Si12 10.82 7.68 14.97; Si23 7.78 5.76 13.76; Si27 7.78 9.61 13.76; Cl159 7.68 7.68 16.90; As161 9.43 9.19 19.77; H162 7.93 9.28 19.98; H163 9.69 9.21 21.26; H164 9.38 7.67 19.76", "saddle 1": "Si11 8.42 7.69 14.96; Si12 10.85 7.69 14.92; Si23 7.79 5.77 13.77; Si27 7.78 9.61 13.77; Cl159 5.96 6.89 15.75; As161 8.17 8.02 17.35; H162 6.90 8.68 17.77; H163 9.22 8.82 18.07; H164 8.17 6.73 18.10", "saddle 2": "Si11 8.50 7.71 14.92; Si12 10.90 7.69 14.93; Si23 7.75 5.74 13.86; Si27 7.78 9.63 13.76; Cl159 5.68 5.59 15.91; As161 7.81 7.66 17.19; H162 6.58 6.67 17.08; H163 7.54 9.02 17.74; H164 8.92 7.15 18.06", "the path's end": "Si11 8.46 7.73 15.08; Si12 10.87 7.69 14.94; Si23 7.80 5.79 13.89; Si27 7.80 9.59 13.77; Cl159 5.86 5.64 16.71; As161 7.88 8.06 17.37; H162 4.96 6.56 16.91; H163 9.12 8.93 17.53; H164 8.64 6.81 17.77"}, "notes_on_the_results": {"doubts": ["The products apart lie below the path's end, so the surface or the molecule has rearranged, and the desorption energy is no plain binding energy."]}, "run_times": ["relaxations with the learned potential PET-MAD and D3(BJ) (160 atoms): 38 s on 8 vCPUs (AMD EPYC).", "search for the step's paths with the learned potential PET-MAD and D3(BJ) (164 atoms): 4,255 s on 16 vCPUs (AMD EPYC).", "single points of a molecule or a capped cluster in HSE06-D3(BJ), ωB97M-V, r²SCAN+rVV10, in a triple-zeta basis, in PySCF, 8 runs (2 to 18 atoms): 15 to 225 s each on 8 vCPUs (AMD EPYC, Intel Xeon).", "CCSD(T) of a molecule or a capped cluster in a triple-zeta basis, with MP2 in a quadruple-zeta one, in PySCF, 4 runs (2 to 16 atoms): 6 to 294 s each on 8 vCPUs (AMD EPYC, Intel Xeon).", "CCSD(T) of a molecule or a capped cluster in a triple-zeta basis, with MP2 in a quadruple-zeta one, in PySCF, 4 runs (18 atoms): 229 to 423 s each on 16 vCPUs (AMD EPYC, Intel Xeon)."]}